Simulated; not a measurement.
{"formula": "SrMgAu2Ga", "space_group": "I-4m2", "property": "surface energy and work function", "of": {"face": "(0 0 1)", "terminations": ["Sr, with Au at 1.40 Å beneath it as cut", "Au, with MgGa at 1.59 Å beneath it as cut"]}, "method": {"name": "r²SCAN on a slab", "program": "dft", "known_error": "In our r²SCAN tests, work functions were 0.2 eV too low on average and up to 0.7 (37 faces of 16 crystals), and five elements' mean surface energies within 21% of measurement; compounds' are untested."}, "notes": ["The surface stress is rough: in our test on one face of a metal, it went from 0.8 to 1.9 N/m with the mesh and the thickness.", "The cut breaks 21.3 Sr–Au (3.37 Å), 10.7 Sr–Ga (3.69 Å), 10.7 Sr–Mg (3.69 Å) and 5.3 Au–Au (2.81 Å) bonds per nm², for the two new faces together.", "The slab's two sides differ, so its energy and stress are their means, and any pair of numbers is in the order of the terminations.", "The slab is bare and stoichiometric. A learned potential (PET-OMat) chose its cut and starting positions, from which r²SCAN relaxed it, with its middle held. A reconstruction may have been missed, and no other thickness was tried.", "The values leave out spin–orbit coupling."], "values": {"mean_surface_energy_J_per_m2": 0.98, "work_function_eV": [2.29, 4.41], "mean_tensile_surface_stress_averaged_over_directions_N_per_m": 0.2, "outer_atoms_move_out_from_slab_middle_A": [{"Sr": -0.23}, {"Au": -0.14}]}, "structure": {"cell": {"a": 4.329, "c": 11.967}, "sites": [["Sr", "2a", 0, 0, 0], ["Mg", "2c", 0, 0.5, 0.25], ["Au", "4e", 0, 0, 0.3827], ["Ga", "2d", 0, 0.5, 0.75]], "relaxed_in": "r²SCAN", "starting_structure": "a calculated one from the Alexandria database", "slab": {"atoms": 15, "thickness_A": 18.0, "surface_cell": {"a": 4.33, "b": 4.33, "gamma": 90.0}}}, "ground_state": {"method": "r²SCAN", "program": "dft", "energy_above_hull_meV_per_atom": 22, "magnetic_order": "none"}, "notes_on_the_results": {"notes": ["Another cut of this face gives 0.94 J/m², as the mean of its two sides.", "Another cut of this face gives 0.99 J/m²."]}, "run_times": {"this_property": ["The learned potential PET-OMat, first guess at the structure, which DFT may not use (5 atoms): 7 s on 4 vCPUs (Intel Xeon).", "The learned potential PET-OMat, screening and relaxations of candidate slabs, 3 runs (at most 112 atoms): from 34 s (1 face) to 2.4 min (13 faces) on 16 vCPUs, summing to 3.6 min.", "r²SCAN relaxation in a fixed cell, 6 runs (cell with vacuum): from 19 s (15 atoms, 81 k-points, 4 steps) to 3.3 min (40 atoms, 27 k-points, 6 steps) on 16 vCPUs, summing to 7.9 min.", "r²SCAN single point, 8 runs: from 25 s (10 atoms, 891 k-points) to 1.9 min (40 atoms, 65 k-points, cell with vacuum) on 16 vCPUs, summing to 7.7 min.", "r²SCAN single point, 3 runs (5 atoms): from 68 s (1,859 k-points) to 2.9 min (1,944 k-points) on 4 vCPUs (Intel Xeon), summing to 6.2 min.", "Together these used 5.5 vCPU-hours.", "These runs were for 6 cuts of its faces together."]}}